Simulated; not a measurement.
{"formula": "CaCo4Zn8", "space_group": "I4/mmm", "property": "magnetocrystalline anisotropy and orbital moments", "method": {"name": "r²SCAN with spin–orbit coupling, in the projected form, by second variation, summed by tetrahedra, without the spins' canting", "program": "dft", "known_error": "On 20 ferromagnetic metals in our tests, given their measured structures and orders, it had the measured easy direction for 16 and the anisotropy constant within a factor of two for 10, but another order can reverse its sign. r²SCAN has no unique form for spins that can tilt. On 60 random magnets with small cells, in the DFT code but with smearing, older PAW data and coarser k-meshes, the spin–orbit part in its multicollinear form, which we trust less, differed from the projected form's by a median of 21%, and had the other sign for 6."}, "notes": ["The anisotropy field is 2K/M, the magnetic hardness is √(K/μ₀M²), and the bound on the energy product is for a coercivity as large as that field.", "The anisotropy is for 0 K, and includes the dipolar energy. We haven't tested the orbital moments against measurements.", "An element's sites are numbered as they come in the structure.", "The remaining notes are on the crystal's structure and ground state.", "r²SCAN puts the magnetic metals Cr, Fe and Co too low in energy beside many of their compounds, so one that has been made can seem unstable, most of all where that element is among its competing phases.", "r²SCAN can give a metal moments that are too large, or that the real one lacks, and can choose the wrong order."], "caution": "Some of these results are doubtful; see the notes after them.", "values": {"anisotropy_constant_MJ_per_m3": 0.04, "anisotropy_energy_meV_per_magnetic_atom": 0.011, "easy_axis": "c", "direction_is_clear_of_the_k_point_error": true, "anisotropy_field_T": 0.29, "magnetic_hardness_parameter": 0.65, "bound_on_the_energy_product_kJ_per_m3": 24, "spin_magnetisation_T": 0.35, "orbital_moments_μB": {"spins along c": {"Ca": -0.002, "Co": 0.062, "Zn1": -0.003}, "spins along a": {"Ca": -0.002, "Co": 0.074, "Zn1": -0.001}}}, "structure": {"cell": {"a": 8.668, "c": 4.882}, "sites": [["Ca", "2a", 0, 0, 0], ["Co", "8f", 0.25, 0.25, 0.25], ["Zn", "8i", 0.3367, 0, 0], ["Zn", "8j", 0.2704, 0.5, 0]], "relaxed_in": "r²SCAN", "starting_structure": "a calculated one from the Alexandria database"}, "ground_state": {"method": "r²SCAN", "program": "dft", "energy_above_hull_meV_per_atom": 29, "magnetic_order": "ferromagnetic"}, "notes_on_the_results": {"notes": ["Spin–orbit coupling is added to the collinear state by second variation. In r²SCAN the spin moments within atomic spheres are Co 1.52 μB.", "The easy axis is c. Spins at right angles to it, along a, cost 0.0114 meV per magnetic atom more, so K = 0.0398 MJ/m³, to within about 0.0110 from the k-points and how they are summed.", "In meV per magnetic atom, the energy along a less that along c is made of −0.0148 from spin–orbit coupling in second variation with smearing, +0.0063 from removing the smearing and +0.0200 from the dipolar fields between the atoms (without a sample's shape). Half the change in each element's spin–orbit energy is Ca −0.0016, Co −0.0666, Zn +0.0487. That splits what two elements cause together equally between them, and would add up to the first part if second order were exact.", "Orbital moments are means over a site's atoms, projected on orthogonalised (Löwdin) atomic orbitals, in second variation, and positive where parallel to the atom's spin.", "The elements' parts nearly cancel, so second variation may be far off a self-consistent result.", "The dipolar part is summed over the spin density of the run without spin–orbit coupling. It leaves out each atom's field on itself, taking an atom to be all the points that lie nearest to it. With touching spheres as the atoms, it would be +0.0196 meV per magnetic atom, in place of +0.0200.", "In its projected form, r²SCAN sees the spin density only along the direction that is being tested, so a tilt of the spins away from that direction has no exchange field. Symmetry lets the spins cant when they lie along some of these directions. The projected form leaves out the energy of that canting, which can exceed the whole anisotropy, and reverse its sign.", "The finest k-mesh has 2,880 points. The directions' energies are summed on it by tetrahedra, which have no smearing but converge more slowly with the k-mesh. The density, the spin and orbital moments and the elements' shares have a Gaussian smearing of 0.1 eV. The PAW data and the cutoff, of 561 eV, are the defaults of the DFT code."]}, "run_times": {"this_property": ["r²SCAN single point (13 atoms, 360 k-points, spin-polarised): 50 s on 4 vCPUs (Intel Xeon).", "NumPy and SciPy, dipolar sum over the spin density: 10 s on 4 vCPUs (Intel Xeon).", "r²SCAN single point with force-theorem magnetic anisotropy, continued from the converged state (13 atoms, 360 k-points, 2,880-point k-mesh for the non-self-consistent bands, spin-polarised): 7.9 min on 4 vCPUs (Intel Xeon).", "Together these used 36 vCPU-minutes."]}}